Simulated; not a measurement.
{"formula": "Y2Ti2O5S2", "space_group": "I4/mmm", "property": "Seebeck coefficient against doping and temperature", "of": {"carriers": "electrons"}, "method": {"name": "Boltzmann equation at a constant relaxation time, on r²SCAN's bands with spin–orbit coupling", "program": "The DFT code and BoltzTraP2 26.3.1", "known_error": "In our only tests with gaps over 1 eV in r²SCAN, on three oxides and TiCoSb, whose gaps reach 2.2 eV, it fell short of all 14 measured coefficients, typically by a third. Our checks add no k-points between the lines that a note describes, so a value can occasionally be off by several times what they show, above all where many bands cross near an edge, as in a supercell."}, "notes": ["Each mass is that of one parabolic band with as many electrons and the same conductivity or Seebeck coefficient. Those are of the electrons alone, and count the undoped crystal's own among them.", "While one sign of carrier conducts, the coefficient depends on how the relaxation time changes with energy, and not on its length. The second set of values has scattering in proportion to the density of states, which in doped crystals missed measurements by more, nearly always falling short, and sometimes had the wrong sign.", "The highest power factor is sought among the dopings of 10¹⁷ to 10²¹ per cm³ that give the coefficient the carriers' own sign, and leave the Fermi level within 0.5 eV of the gap.", "Doping only moves the Fermi level in the static crystal's bands, which is crude at 10²¹ per cm³. Phonon drag and polarons are left out, and whether the crystal can be so doped or so heated isn't calculated.", "The remaining notes are on the crystal's structure and ground state.", "The gap in r²SCAN is typically 20 to 30% too narrow, by our tests."], "caution": "Some of these results are doubtful; see the notes after them.", "values": {"net_doping_per_cm3": [1e+18, 1e+19, 1e+20, 1e+21], "seebeck_coefficient_microvolt_per_K": {"300 K": [-569, -372, -179, -31], "600 K": [-636, -437, -240, -63], "900 K": [-601, -474, -277, -93]}, "seebeck_coefficient_with_scattering_by_density_of_states_microvolt_per_K": {"300 K": [-544, -347, -163, -23], "600 K": [-620, -422, -227, -49], "900 K": [-594, -457, -260, -69]}, "seebeck_coefficient_by_axis_microvolt_per_K": {"a": {"300 K": [-569, -372, -179, -31], "600 K": [-636, -437, -240, -63], "900 K": [-603, -474, -277, -93]}, "c": {"300 K": [-475, -280, -132, -100], "600 K": [-704, -539, -369, -192], "900 K": [934, null, -466, -258]}}, "conductivity_over_relaxation_time_1e18_per_ohm_m_s": {"300 K": [0.031, 0.3, 3.0, 26], "600 K": [0.029, 0.29, 2.9, 25], "900 K": [0.031, 0.28, 2.7, 24]}, "conductivity_over_relaxation_time_by_axis_1e18_per_ohm_m_s": {"a": {"300 K": [0.046, 0.46, 4.5, 39], "600 K": [0.044, 0.44, 4.3, 38], "900 K": [0.046, 0.41, 4.1, 36]}, "c": {"300 K": [2.5e-06, 2.3e-05, 0.00014, 0.0049], "600 K": [2.2e-06, 2.2e-05, 0.00022, 0.007], "900 K": [0.00014, 5.8e-05, 0.00047, 0.011]}}, "undoped_seebeck_coefficient_microvolt_per_K": {"600 K": -143, "900 K": -155}, "undoped_seebeck_coefficient_with_scattering_by_density_of_states_microvolt_per_K": {"600 K": -47, "900 K": -217}, "undoped_seebeck_coefficient_by_axis_microvolt_per_K": {"a": {"600 K": -157, "900 K": -170}, "c": {"600 K": 1258, "900 K": 873}}, "undoped_conductivity_over_relaxation_time_1e18_per_ohm_m_s": {"600 K": 0.00022, "900 K": 0.013}, "undoped_conductivity_over_relaxation_time_by_axis_1e18_per_ohm_m_s": {"a": {"600 K": 0.00032, "900 K": 0.019}, "c": {"600 K": 6.4e-06, "900 K": 0.00053}}, "undoped_carriers_of_each_sign_per_cm3": {"600 K": 4200000000000000.0, "900 K": 2.8e+17}, "fermi_level_above_the_conduction_band_bottom_eV": {"300 K": [-0.11, -0.05, 0.02, 0.22], "600 K": [-0.27, -0.15, -0.02, 0.22], "900 K": [-0.44, -0.27, -0.08, 0.2]}, "conductivity_mass_in_electron_masses": {"300 K": [0.92, 0.92, 0.94, 1.1], "600 K": [0.97, 0.97, 0.98, 1.1], "900 K": [1.0, 1.0, 1.0, 1.2]}, "seebeck_mass_in_electron_masses": {"300 K": [1.8, 1.8, 1.7, 1.0], "600 K": [1.5, 1.5, 1.5, 1.1], "900 K": [1.3, 1.3, 1.3, 1.1]}, "highest_power_factor_over_relaxation_time_1e10_W_per_m_K2_s": {"300 K": 9.7, "600 K": 19, "900 K": 27}, "doping_at_that_power_factor_per_cm3": {"300 K": 1e+20, "600 K": 2e+20, "900 K": 4e+20}, "seebeck_coefficient_at_that_power_factor_microvolt_per_K": {"300 K": -163, "600 K": -169, "900 K": -170}, "gap_of_these_bands_eV": 1.1}, "structure": {"cell": {"a": 3.77, "c": 22.965}, "sites": [["Y", "4e", 0, 0, 0.3339], ["Ti", "4e", 0, 0, 0.0783], ["O", "2a", 0, 0, 0], ["O", "8g", 0, 0.5, 0.0991], ["S", "4e", 0, 0, 0.2047]], "relaxed_in": "r²SCAN", "starting_structure": "a calculated one from the Materials Project"}, "ground_state": {"method": "r²SCAN", "program": "dft", "energy_above_hull_meV_per_atom": 0, "magnetic_order": "none"}, "notes_on_the_results": {"notes": ["The undoped crystal's own electrons and holes change the coefficient by 10 μV/K or more up to 10¹⁸ per cm³ at 900 K, and the second set's often at heavier doping and lower temperature too. Those values hang on the gap, and on giving electrons and holes the same relaxation time. r²SCAN usually makes a gap too narrow. HSE06 gives these bands a gap of 1.91 eV.", "The bands have a gap of 1.10 eV, against a gap of 1.14 eV without spin–orbit coupling.", "Within 0.3 eV of their bottom, the conduction bands have minima at Γ (one valley) and at the zone-boundary point k = (0, 0, 1) (one valley, 0.02 eV higher). Here k is in the reciprocal axes of the conventional cell. Valleys with a barrier of under 15 meV between them count as one. Where two bands cross, the interpolation can make the crossing look like a valley.", "The sums count the calculated bands' states within 1.2 eV of the band edges, with BoltzTraP2's limit on the Fermi function's argument (fd._FD_XMAX) set to 60. For the second set, our script finds the mean squared velocity at each energy in bins of 0.005 meV, on up to eight randomly shifted k-meshes.", "BoltzTraP2 interpolated the bands from 312 k-points that symmetry leaves distinct, and misses further points near the edges by about 1 meV. The crystal's lattice planes lie up to 11.5 Å apart, so each k-point near a band edge was put on a line of 16 across the zone, at right angles to those planes. As a check, the sums were repeated with lines of half as many, and with a Fourier series that is smoother from one line to the next, each time with other random shifts. That changes the given tables of Seebeck coefficients and conductivities by 4% or less, with a coefficient's size taken as at least 86 μV/K and at most 500. Any that it changes by over 5%, or doesn't give, is null, as is an axis's coefficient wherever its conductivity is. So is any mass or power factor that rests on one, or itself changes by over 10%, or whose best doping isn't settled.", "The undoped values hang on the gap, and the coefficient above all on the assumption that electrons and holes have the same relaxation time. At 600 K they hold only for a perfect crystal, since a real one's defects can outnumber so few carriers. At 300 K so few carriers cross the gap that they aren't given.", "The values without an axis are for grains of all orientations side by side. It can conduct under 5% as well along c as it does at best, so the coefficient there is of little use, and a few carriers of the other sign can set it."]}, "run_times": {"this_property": ["r²SCAN+SOC single point with band energies, 3 runs (11 atoms, 72 k-points): from 9 s (bands at 24 k-points) to 15 s (bands at 48 k-points) on 16 vCPUs (AMD EPYC), summing to 34 s.", "r²SCAN+SOC single point with band energies (11 atoms, 72 k-points, bands at 235 k-points): 25 s on 16 vCPUs (Intel Xeon).", "BoltzTraP2, band interpolation and Boltzmann transport, 3 runs (11 atoms, 7 bands): from 14 s (173 irreducible k-points) to 18 s (312 irreducible k-points) on 4 vCPUs (AMD EPYC), summing to 46 s.", "BoltzTraP2, band interpolation and search for valleys (11 atoms, 7 bands, 83 irreducible k-points): 3 s on 4 vCPUs (Intel Xeon).", "Together these used 19 vCPU-minutes."]}}